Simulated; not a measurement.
{"formula": "YAu2Te3", "space_group": "C2/m", "property": "orbital make-up of the electronic states", "method": {"name": "r²SCAN+rVV10, with Löwdin's projections of the states", "program": "our DFT code", "known_error": "In our tests on 61 crystals, our DFT code and VASP agreed within 0.05 eV on a centre and 1 point on a share nine times in ten, but another choice of orbitals often changes a share by 10 to 60% of itself, and typically moves a centre by 0.1 eV, or by 0.3 for an early metal's d and 0.7 for a metal's p."}, "notes": ["Our DFT code projects the states on free atoms' orbitals, made orthogonal by Löwdin's method, and our own script averages over energy, so counts and shares are approximate.", "A shell's centre is the mean energy of the middle 80% of its filled states, over all its element's atoms, and its marks are the means around their 10% and 90% points. Its count includes its share of the bonds, so a formally empty shell has one too.", "Energies are from the Fermi level, and states are counted down to −12 eV, or −17 for Y 4d, Te 5s and Te 5p. A shell may have gaps between its marks, so its centre is a mean and needn't be a level. Weight in a distant band can pull a mark far out, and the centre too.", "Densities of states are of both spins, and are converged to about 5%, except beside narrow peaks and in dips. Those at the Fermi level are averaged over about 0.1 eV, so beside a steep edge they take in its tail.", "The rest of the states lies in shells that aren't named, such as most elements' outer s, or in no orbital, as between the atoms. Most metals' empty p shells aren't projected on, so their neighbours' counts and shares take in part of that weight.", "The d shell of Y is wide enough to take in part of the neighbours' states, so its weight in the filled states and at the Fermi level can be too high.", "These states are calculated without spin–orbit coupling, which would split Au 5d and Te 5p."], "values": {"filled_shells": {"Y 4d": {"electrons_per_atom": 2.1, "centre_eV": null, "lower_mark_eV": null, "upper_mark_eV": -0.5}, "Au 5d": {"electrons_per_atom": 9.7, "centre_eV": -4.12, "lower_mark_eV": -5.3, "upper_mark_eV": -2.0}, "Te 5s": {"electrons_per_atom": 1.8, "centre_eV": -11.1, "lower_mark_eV": -11.8, "upper_mark_eV": -7.0}, "Te 5p": {"electrons_per_atom": 4.4, "centre_eV": -2.5, "lower_mark_eV": -5.2, "upper_mark_eV": -0.5}}, "states_at_the_fermi_level_per_eV_per_atom": 0.4, "mean_states_per_eV_per_atom_in_ranges_from_the_fermi_level": {"−1.5 to 0 eV": 0.84, "−0.3 to 0 eV": 0.47, "0 to 0.3 eV": 0.33, "0 to 1.5 eV": 0.12}, "shares_at_the_fermi_level_percent": {"Te 5p": 69, "Au 5d": 16, "Y 4d": 9, "Te 5s": 1, "the rest": 5}, "states_at_the_fermi_level_per_eV_per_atom_of_its_element": {"Y 4d": 0.23, "Au 5d": 0.2, "Te 5s": 0.008, "Te 5p": 0.55}}, "structure": {"cell": {"a": 21.778, "b": 4.166, "c": 7.618, "beta": 97.51}, "sites": [["Y", "4i", 0.1493, 0, 0.0419], ["Au", "4i", 0.2036, 0, 0.4416], ["Au", "4i", 0.4505, 0, 0.8537], ["Te", "4i", 0.0802, 0, 0.3754], ["Te", "4i", 0.2519, 0, 0.7914], ["Te", "4i", 0.4195, 0, 0.1954]], "relaxed_in": "r²SCAN+rVV10", "starting_structure": "a calculated one from the Alexandria database"}, "ground_state": {"method": "r²SCAN+rVV10", "program": "our DFT code", "energy_above_hull_meV_per_atom": 95, "magnetic_order": "none"}, "notes_on_the_results": {"notes": ["Part of Y 4d lies far down, among the s bands, which pull its lower mark down to −8.8 eV, and can pull its centre too, which comes out at −2.63 eV, so neither is given as a value.", "Within 1.5 eV of the Fermi level the density of states, per eV and atom and averaged over about 0.1 eV, is highest (1.11) at −0.75 eV. It stays above half of that from −2.58 to −0.28 eV, which reaches beyond those 1.5 eV. Unaveraged, it is under 0.002, as in a gap or a very light band, from about +0.88 to +1.33 eV."]}, "run_times": {"this_property": ["Our DFT code, r²SCAN+rVV10 single point with density of states (12 atoms, 405 k-points, 2,304-point k-mesh for the density of states): 1.7 min on 16 vCPUs (AMD EPYC)."]}}